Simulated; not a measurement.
{"formula": "Ni3Cr(PO4)4", "space_group": "Pm", "property": "relaxed structure and formation energy", "method": {"name": "r²SCAN+U (U = 2.4 eV on Ni and 1 eV on Cr)", "program": "dft", "known_error": "On oxides and halides with a U in our tests, it missed measured formation enthalpies by 0.03 eV per atom and volumes by 1% on average. Its competing phases and elements may have used any of our builds. Put on one zero, their energies agreed within 0.13 meV per atom in nine of ten, but about one magnetic run in fifty ended in another state."}, "notes": ["A learned potential took the relaxation's first steps, and DFT finished it. No distortion of lower symmetry was looked for, except any that an order of spins or orbitals brings, so the crystal may be unstable against one.", "The hull is built from a list of measured and predicted phases of these elements, in the same method. Most of those were relaxed by a learned potential and then loosely by DFT, which in a few left the potential's cell as it was.", "The energies of the metals with a U, and of O₂, F₂ and Cl₂, each have a shift that is fitted to measured formation enthalpies.", "A label such as Ni1 counts that element's sites, in the structure's order.", "The formation energy is relative to Ni's fitted energy, Cr's fitted energy, black P (measured enthalpies usually start from red P or else from white P, which lies higher) and O₂'s fitted energy.", "r²SCAN+U can choose the wrong magnetic order, or give one to a crystal that really has none."], "caution": "Some of these results are doubtful; see the notes after them.", "structure": {"cell": {"a": 4.691, "b": 5.647, "c": 9.691, "beta": 90.4}, "sites": [["Ni", "1a", 0, 0, 0], ["Ni", "1a", 0.3805, 0, 0.5006], ["Ni", "1b", 0.5029, 0.5, 0.9539], ["Cr", "1b", 0.8853, 0.5, 0.4524], ["P", "1a", 0.5506, 0, 0.8201], ["P", "1a", 0.853, 0, 0.3123], ["P", "1b", 0.0561, 0.5, 0.1333], ["P", "1b", 0.319, 0.5, 0.6375], ["O", "1a", 0.17, 0, 0.3305], ["O", "1a", 0.2291, 0, 0.8383], ["O", "1a", 0.6078, 0, 0.667], ["O", "1a", 0.7609, 0, 0.1634], ["O", "1b", 0.1124, 0.5, 0.289], ["O", "1b", 0.2659, 0.5, 0.7907], ["O", "1b", 0.6339, 0.5, 0.6062], ["O", "1b", 0.7334, 0.5, 0.1156], ["O", "2c", 0.156, 0.2947, 0.5601], ["O", "2c", 0.2085, 0.2893, 0.0614], ["O", "2c", 0.7097, 0.2146, 0.3936], ["O", "2c", 0.7052, 0.2111, 0.8938]], "relaxed_in": "r²SCAN+U (U = 2.4 eV on Ni and 1 eV on Cr)", "before_relaxation": {"source": "a calculated one from the Alexandria database", "space_group": "Pm", "cell": {"a": 4.803, "b": 5.753, "c": 9.887, "beta": 90.03}, "sites": [["Ni", "1a", 0, 0, 0], ["Ni", "1a", 0.3791, 0, 0.4991], ["Ni", "1b", 0.5001, 0.5, 0.9537], ["Cr", "1b", 0.8913, 0.5, 0.4545], ["P", "1a", 0.5565, 0, 0.8188], ["P", "1a", 0.8371, 0, 0.3158], ["P", "1b", 0.0562, 0.5, 0.134], ["P", "1b", 0.3187, 0.5, 0.6349], ["O", "1a", 0.1516, 0, 0.3343], ["O", "1a", 0.2404, 0, 0.839], ["O", "1a", 0.611, 0, 0.6661], ["O", "1a", 0.7621, 0, 0.1655], ["O", "1b", 0.1115, 0.5, 0.2884], ["O", "1b", 0.2668, 0.5, 0.786], ["O", "1b", 0.6311, 0.5, 0.6048], ["O", "1b", 0.7407, 0.5, 0.1155], ["O", "2c", 0.162, 0.2936, 0.5604], ["O", "2c", 0.2063, 0.2907, 0.0639], ["O", "2c", 0.6935, 0.212, 0.3906], ["O", "2c", 0.7062, 0.2094, 0.8901]]}}, "values": {"formation_energy_eV_per_atom": -1.953, "energy_above_hull_meV_per_atom": 108, "band_gap_eV": 0.0, "states_at_fermi_level_per_eV_per_atom": 0.1, "unenhanced_sommerfeld_coefficient_mJ_per_K2_per_mol_of_atoms": 0.25, "density_g_per_cm3": 3.93, "volume_Å3_per_atom": 10.7, "magnetic_order": "ferromagnetic", "kind_of_order_is_decided_in_this_method": true, "net_moment_μB_per_formula_unit": 6.0, "dimensions_of_bonding": 3, "is_polar": true, "nearest_neighbours_Å": {"P–O": 1.5, "Cr–O": 1.9, "Ni–O": 1.9}, "neighbours": {"Ni1 and Ni3": "6 O at 1.90 to 2.10 Å [NiO₆ octahedron, uneven bonds, angles 69 to 111°]", "Ni2": "6 O at 1.92 to 2.23 Å [NiO₆ octahedron, uneven bonds, angles 66 to 108°]", "Cr": "6 O (2 at 1.90, 2 at 1.91 and 2 at 2.01 Å) [CrO₆ octahedron, angles 71 to 116°]", "P1, P2, P3 and P4": "4 O at 1.50 to 1.60 Å", "O1, O2, O3, O4, O6 and O8": "1 P at 1.50 to 1.52 Å and 1 Ni at 1.90 to 1.95 Å (P–O–Ni 127 to 136°)", "O5 and O7": "1 P at 1.51 to 1.53 Å and 1 Cr at 1.91 Å (P–O–Cr 136 to 140°)", "O9 and O11": "1 P at 1.58 to 1.60 Å, 1 Cr at 1.90 to 2.01 Å and 1 Ni at 2.05 to 2.23 Å", "O10 and O12": "1 P at 1.56 to 1.57 Å and 2 Ni at 1.98 to 2.10 Å"}, "shortest_distances_of_other_pairs_Å": {"Ni–Cr": 3.68, "Ni–Ni": 3.69}, "lowest_mixture_of_other_formulas": [{"formula": "Ni2P2O7", "space_group": "P2_1/c", "share_of_atoms": 0.688, "formation_energy_eV_per_atom": -2.1, "structure_is_from": "the Materials Project"}, {"formula": "CrPO4", "space_group": "Imma", "share_of_atoms": 0.25, "formation_energy_eV_per_atom": -2.47, "structure_is_from": "the Materials Project"}, {"formula": "O2", "share_of_atoms": 0.062}], "energy_above_that_mixture_meV_per_atom": 108}, "notes_on_the_results": {"notes": ["The states at the Fermi level are averaged over about 0.1 eV. Its bands overlap so little that this average may be what gives it most of them, so they and the Sommerfeld coefficient are only rough.", "Through their 6 O, Ni1 and Ni3 each share an edge with 1 P, and corners with 4 Ni (Ni–O–Ni 130°) and 4 P. Through its 6 O, Ni2 shares an edge with 1 P, and corners with 4 Cr and 4 P. Through its 6 O, Cr shares an edge with 1 P, and corners with 4 Ni and 4 P. Through its 4 O, each P shares edges with 0 to 1 Ni and 0 to 1 Cr, and corners with 2 to 4 Ni and 0 to 2 Cr.", "No other structure of this formula was found to lie lower.", "Occupations of the d shells' natural orbitals, out of 1 for each spin, with U = 1 eV on Cr and 2.4 eV on Ni: Ni1, majority 1.00 × 2, 0.99, 0.95, 0.84 and minority 1.00 × 3, 0.19, 0.16; Ni2, majority 1.00 × 2, 0.99 × 2, 0.95 and minority 1.00 × 3, 0.16, 0.10; Ni3, majority 1.00 × 3, 0.95, 0.80 and minority 1.00 × 3, 0.21, 0.16; Cr, majority 0.97, 0.95, 0.52, 0.39, 0.33 and minority 0.28, 0.27, 0.15, 0.13, 0.12.", "The electrons with a U may settle in several states, and this is the lowest that a search found in this cell.", "It has no gap, as the valence and conduction bands overlap, by at least 0.07 eV.", "The crystal comes out as a metal with its U, which suits insulators: a U favours moments, and an order of charges or orbitals that would open a gap can be missed."]}, "run_times": {"relaxation_and_ground_state": ["The learned potential PET-OMat, first guess at the structure, which DFT may not use (24 atoms): 15 s on 4 vCPUs (AMD EPYC).", "r²SCAN+U single point, 10 runs (24 atoms, spin-polarised): from 21 s (24 k-points, light settings) to 81 s (36 k-points) on 4 vCPUs (AMD EPYC), summing to 6.8 min.", "r²SCAN+U single point, 54 runs: from 17 s (24 atoms, 108 k-points, light settings) to 2.5 min (48 atoms, 180 k-points, spin-polarised) on 16 vCPUs (AMD EPYC), summing to 37 min.", "r²SCAN+U search for the lowest filling of the orbitals, 2 runs (24 atoms, 12 k-points, spin-polarised, light settings): 42 s to 2.3 min each on 4 vCPUs (AMD EPYC).", "r²SCAN+U relaxation, 6 runs (spin-polarised): from 85 s (24 atoms, 144 k-points, 10 steps) to 3.7 min (48 atoms, 84 k-points, 8 steps) on 16 vCPUs (AMD EPYC), summing to 11 min.", "r²SCAN+U single point with band energies, 3 runs (24 atoms, 378 k-points, spin-polarised): from 68 s (bands at 30 k-points) to 1.9 min (bands at 254 k-points) on 16 vCPUs (AMD EPYC), summing to 4.2 min.", "Together these used 15 vCPU-hours."]}}